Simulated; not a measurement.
{"formula": "Y2Cu4ZnSi3", "space_group": "P-4m2", "property": "optical response and colour of a metal", "method": {"name": "r²SCAN", "program": "dft", "known_error": "In our tests on 21 metals, its reflectance near 633 nm missed the measured one by 4 percentage points in the median, but by 19 to 28 in copper, TiN and AuAl₂, and in an earlier test by 38 in VN."}, "notes": ["The spectrum is that of independent particles, without local fields or spin–orbit coupling. The free electrons' damping isn't calculated, but taken as 0.1 eV. The transitions between bands are smeared by 0.1 eV, and their lifetimes, which would smooth peaks and dips, are left out.", "A reflectance is a flat surface's at normal incidence, and the colour is that of its mirror reflection in daylight. They and ε are means over polarisations. The film is free-standing and has that mean ε, and the sunlight is AM1.5G. The sphere is far smaller than the wavelength, and a value for a range is a mean over photon energy. The dip is the lowest clear local minimum from 390 to 750 nm, and its place is only rough.", "r²SCAN puts the filled d bands of Cu too high, so any transitions from them begin too low, in a true metal by some tenths of an eV.", "The lowest plasmon is taken as the first energy at which ε₁ rises through zero with an ε₂ under 2, or under 5 if that zero is sharp. The strongest peak of energy loss can lie far higher. Over 8 eV ε₁ often grazes zero, so the plasmon can be many eV wide, and another zero could have counted. Its energy hasn't been tested against measurement."], "values": {"unscreened_plasma_energy_of_free_electrons_eV": 5.11, "least_unscreened_plasma_energy_over_polarisations_eV": 4.68, "polarisation_of_plasmon_and_onset": "across c", "lowest_plasmon_eV": 15.39, "interband_onset_eV": null, "reflectance_percent": {"450 nm": 44, "550 nm": 41, "633 nm": 49, "650 nm": 49}, "permittivity_at_633_nm": {"ε1": -1.1, "ε2": 13}, "dip_in_reflectance": {"wavelength_nm": 520, "reflectance_percent": 40}, "interband_ε2": {"0.5 eV": 74, "0.75 eV": 39, "1 eV": 22, "1.25 eV": 18, "1.5 eV": 15, "2 eV": 12, "3 eV": 12, "5 eV": 8.7}, "plasmonic_quality_−ε1/ε2_at_633_nm": 0.08, "colour_CIELAB": {"L*": 72, "a*": 6, "b*": 0, "C*": 6}, "sunlight_absorbed_by_an_opaque_piece_percent": 42, "daylight_through_a_10_nm_film_percent": 37, "width_of_hyperbolic_range_eV": 0.0, "absorption_of_a_small_sphere_in_water_um2_per_um3": {"400 to 700 nm": 19, "700 to 1350 nm": 7.2}, "mean_interband_ε2_from_800_to_2500_nm": 30}, "structure": {"cell": {"a": 3.98, "c": 9.946}, "sites": [["Y", "2g", 0, 0.5, 0.2445], ["Cu", "1a", 0, 0, 0], ["Cu", "1b", 0.5, 0.5, 0], ["Cu", "2g", 0, 0.5, 0.6365], ["Zn", "1c", 0.5, 0.5, 0.5], ["Si", "1d", 0, 0, 0.5], ["Si", "2g", 0, 0.5, 0.8678]], "relaxed_in": "r²SCAN", "starting_structure": "a calculated one from the Alexandria database"}, "ground_state": {"method": "r²SCAN", "program": "dft", "energy_above_hull_meV_per_atom": 9, "magnetic_order": "none"}, "notes_on_the_results": {"notes": ["The free electrons' plasma energy is 5.11 eV (5.3 across c and 4.7 along c). The plasmon is given for light polarised across c, where the crystal conducts best. That polarisation's ε₁ first rises through zero at 1.82 eV, but with an ε₂ of 13 that is too damped to count as a plasmon. The lowest zero that is sharp, or has little loss, is the plasmon at 15.39 eV.", "Up to 8 eV, the mean ε₂ of the transitions between bands has a local peak of 13 at 2.8 eV. For light polarised across c, the ε₂ of the transitions between bands is already over 1 at 0.3 eV, the lowest energy that is looked at, so no onset is given. A clear window, in which it stays under 1 just above the plasmon, is looked for only where the plasmon lies under 5 eV.", "The absorption of a small sphere of it in water has no strong, clear peak between 0.5 and 5 eV, but rises to 61 μm² per μm³ by 5 eV. The sphere's plasmon needs ε₁ near −3.5 and a small ε₂.", "From 3.93 eV to 4.13 eV, ε₁ is negative for one polarisation and positive for another, and that is the widest of several such stretches. But to count as hyperbolic it has to be larger in size than ε₂ in both, and no such range is 0.05 eV wide. Within that stretch it comes nearest at 4.03 eV, where ε is −0.57 + 13i across c and 0.50 + 11i along c."]}, "run_times": {"this_property": ["r²SCAN single point with independent-particle optics (10 atoms, 384 k-points, 192-point k-mesh for the optics, 121 bands, k·p interpolation between the k-points): 80 s on 4 vCPUs (AMD EPYC)."]}}